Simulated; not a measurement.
{"formula": "AlPO4", "space_group": "P2_1", "property": "electric field gradients and quadrupole couplings", "method": {"name": "r²SCAN", "program": "dft", "known_error": "In our tests on 74 crystals, 83 quadrupole couplings of various elements lay typically 10% from the measured ones, and within 25% four times in five, though small ones can be far off."}, "notes": ["The gradients are for atoms at rest. Vzz is the tensor's principal value of largest size. A coupling is the size of eQVzz/h, for the isotope's tabulated quadrupole moment Q (Stone, IAEA, INDC(NDS)-0833, 2021). A site's number counts its element's sites in the structure's order.", "The remaining notes are on the crystal's structure and ground state.", "A real form can lie above another if it is made at high pressure or temperature. DFT can also misrank two forms, as r²SCAN puts rutile above anatase, and hcp Co above bcc.", "The gap in r²SCAN is typically 20 to 30% too narrow, by our tests."], "caution": "The crystal's structure or ground state is in some doubt; see the notes after the results.", "values": {"sites": {"Al": {"Vzz_1e21_V_per_m2": 0.26, "asymmetry": 0.74, "Vzz_axis": "at 29° to its shortest bond (to O)", "isotope": "27Al", "quadrupole_coupling_size_MHz": 0.921, "highest_NQR_line_MHz": 0.254}, "P": {"Vzz_1e21_V_per_m2": 0.44, "asymmetry": 0.23}, "O1": {"Vzz_1e21_V_per_m2": 10.5, "asymmetry": 0.13, "isotope": "17O", "quadrupole_coupling_size_MHz": 6.48, "highest_NQR_line_MHz": 1.94}, "O2": {"Vzz_1e21_V_per_m2": 10.4, "asymmetry": 0.15, "isotope": "17O", "quadrupole_coupling_size_MHz": 6.45, "highest_NQR_line_MHz": 1.93}, "O3": {"Vzz_1e21_V_per_m2": 11.1, "asymmetry": 0.03, "isotope": "17O", "quadrupole_coupling_size_MHz": 6.88, "highest_NQR_line_MHz": 2.07}, "O4": {"Vzz_1e21_V_per_m2": 10.4, "asymmetry": 0.15, "isotope": "17O", "quadrupole_coupling_size_MHz": 6.45, "highest_NQR_line_MHz": 1.93}}}, "structure": {"cell": {"a": 5.091, "b": 8.316, "c": 4.984, "beta": 119.2}, "sites": [["Al", "2a", 0.1709, 0, 0.4251], ["P", "2a", 0.1738, 0.3741, 0.247], ["O", "2a", -0.0557, 0.3855, 0.9057], ["O", "2a", 0.0805, 0.482, 0.4346], ["O", "2a", 0.1923, 0.2005, 0.3494], ["O", "2a", 0.52, 0.9296, 0.7043]], "relaxed_in": "r²SCAN", "starting_structure": "a measured one from the Crystallography Open Database"}, "ground_state": {"method": "r²SCAN", "program": "dft", "energy_above_hull_meV_per_atom": 10, "magnetic_order": "none"}, "notes_on_the_results": {"notes": ["By Löwdin's projections, Al's p orbital along the axis of Vzz holds 0.36 electrons, and the two across it 0.35 each on average. These counts move charge from anions to cations, so they compare only between sites with like neighbours, and to about 0.03 electron. In our tests an imbalance of under 0.2 electron followed the gradient poorly.", "The remaining notes are on the crystal's structure and ground state.", "The crystal's relaxation moved far from the starting structure.", "The crystal lies 10 meV per atom above another structure of this formula, a measured one (COD 9010367) in space group P3_121."]}, "run_times": {"this_property": ["r²SCAN single point with electric field gradients (12 atoms, 216 k-points): 16 s on 4 vCPUs (AMD EPYC).", "r²SCAN single point (12 atoms, 216 k-points): 20 s on 4 vCPUs (AMD EPYC).", "Together these used 2.4 vCPU-minutes."]}}